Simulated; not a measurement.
{"formula": "Sc6MgNi5", "space_group": "Cmmm", "property": "optical response and colour of a metal", "method": {"name": "r²SCAN", "program": "dft", "known_error": "In our tests on 21 metals, its reflectance near 633 nm missed the measured one by 4 percentage points in the median, but by 19 to 28 in copper, TiN and AuAl₂, and in an earlier test by 38 in VN."}, "notes": ["The spectrum is that of independent particles, without local fields or spin–orbit coupling. The free electrons' damping isn't calculated, but taken as 0.1 eV. The transitions between bands are smeared by 0.1 eV, and their lifetimes, which would smooth peaks and dips, are left out.", "A reflectance is a flat surface's at normal incidence, and the colour is that of its mirror reflection in daylight. They and ε are means over polarisations. The film is free-standing and has that mean ε, and the sunlight is AM1.5G. The sphere is far smaller than the wavelength, and a value for a range is a mean over photon energy. The dip is the lowest clear local minimum from 390 to 750 nm, and its place is only rough.", "The lowest plasmon is taken as the first energy at which ε₁ rises through zero with an ε₂ under 2, or under 5 if that zero is sharp. The strongest peak of energy loss can lie far higher. Over 8 eV ε₁ often grazes zero, so the plasmon can be many eV wide, and another zero could have counted. Its energy hasn't been tested against measurement."], "structure": {"cell": {"a": 4.52, "b": 13.543, "c": 6.485}, "sites": [["Sc", "4k", 0, 0, 0.268], ["Sc", "8n", 0, 0.3265, 0.2575], ["Mg", "2b", 0.5, 0, 0], ["Ni", "2c", 0.5, 0, 0.5], ["Ni", "4i", 0, 0.1615, 0], ["Ni", "4j", 0, 0.1671, 0.5]], "relaxed_in": "r²SCAN", "starting_structure": "a calculated one from the Alexandria database"}, "values": {"unscreened_plasma_energy_of_free_electrons_eV": 4.54, "least_unscreened_plasma_energy_over_polarisations_eV": 4.37, "polarisation_of_plasmon_and_onset": "none, as they are those of the mean ε", "lowest_plasmon_eV": 13.39, "interband_onset_eV": null, "reflectance_percent": {"450 nm": 42, "550 nm": 35, "633 nm": 36, "650 nm": 37}, "permittivity_at_633_nm": {"ε1": 0.86, "ε2": 8.0}, "dip_in_reflectance": {"wavelength_nm": 580, "reflectance_percent": 35}, "interband_ε2": {"0.5 eV": 71, "0.75 eV": 36, "1 eV": 20, "1.25 eV": 12, "1.5 eV": 7.4, "2 eV": 7.8, "3 eV": 13, "5 eV": 7.6}, "colour_CIELAB": {"L*": 66, "a*": 3, "b*": -7, "C*": 7}, "sunlight_absorbed_by_an_opaque_piece_percent": 43, "daylight_through_a_10_nm_film_percent": 43, "width_of_hyperbolic_range_eV": 0.0, "absorption_of_a_small_sphere_in_water_um2_per_um3": {"400 to 700 nm": 18, "700 to 1350 nm": 10}, "mean_interband_ε2_from_800_to_2500_nm": 25}, "ground_state": {"method": "r²SCAN", "program": "dft", "energy_above_hull_meV_per_atom": 53, "magnetic_order": "none"}, "notes_on_the_results": {"notes": ["The free electrons' plasma energy is 4.54 eV (4.7 along a, 4.4 along b and 4.6 along c). The mean ε₁ first rises through zero at 1.89 eV, but with an ε₂ of 7.7 that is too damped to count as a plasmon. The lowest zero that is sharp, or has little loss, is the plasmon at 13.39 eV.", "Up to 8 eV, the mean ε₂ of the transitions between bands has local peaks of 14 at 3.7 eV and 4.3 at 6.8 eV. It is already over 1 at 0.3 eV, the lowest energy that is looked at, so no onset is given. A clear window, in which it stays under 1 just above the plasmon, is looked for only where the plasmon lies under 5 eV.", "At 633 nm, depending on the polarisation, it reflects 35% along a, 38% along b and 36% along c, a contrast of 3 points.", "Between 0.5 and 5 eV, a small sphere of it in water absorbs with its most prominent peak at 1.72 eV, where its cross-section for each volume is 26 μm² per μm³ and ε is −2.6 + 6.7i for the polarisation that absorbs most. By 5 eV that cross-section has risen further, to 70. The sphere's plasmon needs ε₁ near −3.5 and a small ε₂.", "From 1.86 eV to 1.94 eV, ε₁ is negative for one polarisation and positive for another, and that is the widest of several such stretches. But to count as hyperbolic it has to be larger in size than ε₂ in both, and no such range is 0.05 eV wide. Within that stretch it comes nearest at 1.89 eV, where ε is 0.57 + 7.5i along a, −0.69 + 8.1i along b and 0.10 + 7.5i along c."]}, "run_times": {"this_property": ["r²SCAN single point with independent-particle optics (12 atoms, 320 k-points, 80-point k-mesh for the optics, 201 bands, k·p interpolation between the k-points): 2.3 min on 4 vCPUs (Intel Xeon)."]}}